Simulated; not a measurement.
{"formula": "VFe3", "space_group": "Fm-3m", "property": "orbital make-up of the electronic states", "method": {"name": "r²SCAN, with Löwdin's projections of the states", "program": "our DFT code", "known_error": "In our tests on 61 crystals, our DFT code and VASP agreed within 0.05 eV on a centre and 1 point on a share nine times in ten, but another choice of orbitals often changes a share by 10 to 60% of itself, and typically moves a centre by 0.1 eV, or by 0.3 for an early metal's d and 0.7 for a metal's p."}, "notes": ["Our DFT code projects the states on free atoms' orbitals, made orthogonal by Löwdin's method, and our own script averages over energy, so counts and shares are approximate.", "A shell's centre is the mean energy of the middle 80% of its filled states, over all its element's atoms, and its marks are the means around their 10% and 90% points. Its count includes its share of the bonds, so a formally empty shell has one too.", "Energies are from the Fermi level, and states are counted down to −12 eV, or −17 for V 3d. A shell may have gaps between its marks, so its centre is a mean and needn't be a level. Weight in a distant band can pull a mark far out, and the centre too.", "Densities of states are of both spins, and are converged to about 5%, except beside narrow peaks and in dips. Those at the Fermi level are averaged over about 0.1 eV, so beside a steep edge they take in its tail.", "The rest of the states lies in shells that aren't named, such as most elements' outer s, or in no orbital, as between the atoms. Most metals' empty p shells aren't projected on, so their neighbours' counts and shares take in part of that weight.", "The remaining notes are on the crystal's structure and ground state.", "r²SCAN puts the magnetic metals Cr, Fe and Co too low in energy beside many of their compounds, so one that has been made can seem unstable, most of all where that element is among its competing phases.", "r²SCAN can give a metal moments that are too large, or that the real one lacks, and can choose the wrong order."], "caution": "The crystal's structure or ground state is in some doubt; see the notes after the results.", "structure": {"cell": {"a": 5.783}, "sites": [["V", "4a", 0, 0, 0], ["Fe", "4b", 0.5, 0.5, 0.5], ["Fe", "8c", 0.25, 0.25, 0.25]], "relaxed_in": "r²SCAN", "starting_structure": "a calculated one from the Open Quantum Materials Database"}, "values": {"filled_shells": {"V 3d": {"electrons_per_atom": 3.9, "centre_eV": -2.54, "lower_mark_eV": -4.4, "upper_mark_eV": -0.8}, "Fe 3d": {"electrons_per_atom": 6.8, "centre_eV": -2.72, "lower_mark_eV": -4.6, "upper_mark_eV": -1.0}}, "states_at_the_fermi_level_per_eV_per_atom": 0.49, "mean_states_per_eV_per_atom_in_ranges_from_the_fermi_level": {"−1.5 to 0 eV": 0.89, "−0.3 to 0 eV": 0.47, "0 to 0.3 eV": 0.58, "0 to 1.5 eV": 0.88}, "shares_at_the_fermi_level_percent": {"Fe 3d": 45, "V 3d": 30, "the rest": 25}, "states_at_the_fermi_level_per_eV_per_atom_of_its_element": {"V 3d": 0.6, "Fe 3d": 0.3}}, "ground_state": {"method": "r²SCAN", "program": "our DFT code", "energy_above_hull_meV_per_atom": 12, "magnetic_order": "ferrimagnetic"}, "repeats": [{"of": "the analysis of the shells", "report": ["Our own script projected VASP's r²SCAN states of our DFT code's structure on free atoms' orbitals, made orthogonal by Löwdin's method, so counts and shares are approximate.", "Filled states per atom, of the shells that this analysis covers, with their centre, and in brackets their mean energies around the 10% and the 90% mark: V 3d, 3.9 electrons at −2.54 eV (−4.42 to −0.83); Fe 3d, 6.8 electrons at −2.71 eV (−4.55 to −0.99).", "Energies are from the Fermi level, and states are counted down to −12 eV, or −17 for V 3d. A shell may have gaps between its marks, and a little weight in a distant band can pull either one far out."]}, {"of": "the analysis of the Fermi level", "report": ["Our own script projected VASP's r²SCAN states of our DFT code's structure on free atoms' orbitals, made orthogonal by Löwdin's method, so counts and shares are approximate.", "States at the Fermi level, per eV and per atom of each element: V 3d 0.613 and Fe 3d 0.302. So the states there are 30% V 3d, 45% Fe 3d and 25% in other orbitals.", "All the states, of both spins, per eV and atom: 0.506 at the Fermi level. Below it they average 0.474 over 0.3 eV and 0.892 over 1.5 eV, and above it 0.591 and 0.872.", "Within 1.5 eV of the Fermi level, and averaged over about 0.1 eV, that density is highest (1.50) at −1.00 eV. It is lowest (0.44) at −0.35 eV."]}], "notes_on_the_results": {"notes": ["Within 1.5 eV of the Fermi level the density of states, per eV and atom and averaged over about 0.1 eV, is highest (1.50) at −1.00 eV. Within 1.5 eV of the Fermi level it is lowest (0.44) at −0.35 eV.", "The remaining notes are on the crystal's structure and ground state.", "The crystal lies 12 meV per atom above another structure of this formula, one from our own calculations in space group Immm."]}, "run_times": {"this_property": ["Our DFT code, r²SCAN single point with density of states (4 atoms, 11×11×11 k-mesh, 20×20×20 k-mesh for the density of states, spin-polarised): 27 s on 4 vCPUs (AMD EPYC)."]}}